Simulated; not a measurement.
{"formula": "VFeIrAl", "space_group": "F-43m", "property": "altermagnetism and spin splitting", "method": {"name": "r²SCAN", "program": "dft", "known_error": "Its classing of a given order agreed with a second analysis for all 137 antiferromagnets in our tests, so it is as sure as the calculated order and structure."}, "notes": ["The values leave out spin–orbit coupling.", "The remaining notes are on the crystal's structure and ground state.", "r²SCAN puts the magnetic metals Cr, Fe and Co too low in energy beside many of their compounds, so one that has been made can seem unstable, most of all where that element is among its competing phases.", "r²SCAN can give a metal moments that are too large, or that the real one lacks, and can choose the wrong order."], "caution": "The crystal's structure or ground state is in some doubt; see the notes after the results.", "structure": {"cell": {"a": 5.926}, "sites": [["V", "4a", 0, 0, 0], ["Fe", "4c", 0.25, 0.25, 0.25], ["Ir", "4d", 0.75, 0.75, 0.75], ["Al", "4b", 0.5, 0.5, 0.5]], "relaxed_in": "r²SCAN", "starting_structure": "a calculated one from the Open Quantum Materials Database"}, "values": {"is_altermagnet": false, "largest_spin_moment_within_a_sphere_μB": 2.21}, "ground_state": {"method": "r²SCAN", "program": "dft", "energy_above_hull_meV_per_atom": 36, "magnetic_order": "antiferromagnetic"}, "notes_on_the_results": {"notes": ["In the calculated order, spins are opposed in 2/3 of the Fe–Fe pairs at 4.19 Å and in none at 5.93 Å. The real crystal's pattern can be another.", "It isn't an altermagnet, since a translation takes one spin's atoms to the other's, which makes the two spins' bands the same at every k-point. None of the orders that were searched is one.", "The remaining notes are on the crystal's structure and ground state.", "In its magnetic order, a distortion strains the crystal by up to 1.1%, which is averaged out in the structure that is given."]}}